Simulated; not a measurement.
{"material": "amorphous Ge₃₅Se₃₆Te₂₉", "nominal_atomic_percent": {"Ge": 35.0, "Se": 36.0, "Te": 29.0}, "how_its_cells_were_made": "A learned potential (a NEP) cooled 6 melts of about 100 atoms (starting temperature 1200 K) at 0.7 K/ps, under 0.3 GPa, and another, PET-MAD, annealed them. VASP, in r²SCAN+rVV10 without spin, then relaxed each glass's atoms and volume at 0 K. The melts were cooled under a load, which was chosen to bring six trial glasses near their measured densities. So fast a quench leaves more disorder than a real glass has, and the composition may really crystallise or unmix.", "cell": "Number 3 of 6. One cell's values scatter about the glass's.", "atoms_in_the_cell": {"Ge": 35, "Se": 36, "Te": 29}, "structure": {"method": "A learned potential's quench, last relaxed in r²SCAN+rVV10 by our DFT code.", "cubic_cell_side_angstrom": 14.528, "positions_angstrom": {"Ge": [[0.29, 9.29, 4.25], [8.56, 10.86, 6.6], [13.16, 5.63, 14.04], [13.81, 11.18, 1.12], [6.66, 9.06, 12.84], [3.25, 6.81, 4.81], [13.7, 9.04, 10.78], [12.14, 7.19, 11.4], [14.51, 10.64, 7.84], [0.18, 5.0, 6.8], [8.67, 11.29, 2.56], [6.72, 1.97, 11.13], [4.17, 6.2, 8.2], [8.55, 10.55, 13.48], [6.61, 3.35, 1.62], [3.63, 1.84, 2.8], [2.35, 8.48, 10.28], [13.56, 2.01, 7.46], [9.7, 4.79, 2.87], [5.55, 7.31, 1.82], [2.33, 5.11, 0.59], [8.66, 9.89, 10.0], [13.0, 3.19, 11.38], [4.05, 0.27, 6.0], [3.92, 1.92, 13.5], [9.7, 7.92, 4.62], [1.38, 13.85, 8.7], [3.09, 10.13, 1.83], [13.42, 13.06, 11.96], [10.29, 13.43, 2.02], [10.99, 4.35, 5.63], [8.78, 13.58, 9.18], [0.27, 2.42, 0.56], [9.4, 14.34, 12.86], [7.21, 0.49, 4.04]], "Se": [[9.88, 9.23, 8.14], [6.38, 0.94, 1.82], [8.28, 1.91, 12.93], [11.42, 7.23, 13.67], [3.34, 0.34, 0.68], [12.89, 11.04, 13.47], [5.23, 12.87, 6.72], [10.11, 10.34, 4.5], [14.45, 2.85, 5.47], [13.96, 5.52, 11.76], [0.79, 6.99, 4.52], [3.1, 6.22, 10.36], [11.86, 3.89, 3.44], [1.07, 9.07, 12.2], [13.65, 14.2, 7.92], [1.95, 11.86, 7.45], [8.85, 3.87, 0.88], [0.27, 6.48, 0.87], [7.25, 11.79, 9.68], [9.7, 7.12, 2.38], [3.26, 7.78, 1.23], [5.84, 1.86, 5.5], [5.31, 3.75, 14.12], [7.28, 8.11, 10.75], [10.2, 10.29, 11.76], [2.99, 0.99, 8.05], [13.27, 10.2, 5.88], [1.58, 11.3, 0.42], [1.49, 3.42, 2.35], [4.73, 0.73, 11.64], [0.41, 8.34, 8.7], [11.14, 14.41, 14.43], [13.33, 9.22, 2.35], [9.81, 9.97, 0.85], [2.63, 14.52, 4.15], [10.51, 14.04, 10.77]], "Te": [[10.71, 6.13, 9.57], [6.37, 9.23, 3.45], [8.44, 4.22, 5.07], [6.5, 12.53, 4.52], [7.32, 1.16, 8.76], [12.32, 3.19, 14.53], [1.67, 3.2, 12.95], [6.54, 5.07, 8.4], [6.96, 6.89, 14.21], [11.69, 6.87, 6.03], [2.92, 4.62, 6.49], [12.76, 11.32, 9.74], [3.93, 8.45, 6.9], [7.31, 7.79, 5.68], [4.18, 10.21, 9.85], [7.44, 12.89, 13.58], [9.76, 0.94, 3.71], [5.2, 5.11, 3.24], [0.66, 14.38, 0.85], [11.02, 2.47, 7.39], [6.32, 4.55, 11.1], [10.08, 13.13, 7.05], [0.28, 3.42, 9.19], [4.47, 10.47, 12.63], [2.41, 10.76, 4.26], [1.55, 13.51, 11.26], [10.39, 3.95, 11.18], [12.94, 13.23, 2.66], [5.32, 11.15, 1.15]]}}, "density": {"method": "The volume that VASP's r²SCAN+rVV10 gave after the learned potential's quench.", "known_error": "It was about 4% under the measured density in 32 chalcogenide glasses and films.", "g_per_cm3": 4.92}, "thermal_conductivity": {"method": "Calculated by the harmonic theory of Allen and Feldman, in r²SCAN+rVV10 without spin, by our plane-wave PAW DFT code. That relaxed the cell's atoms again at its volume, to 0.003 eV/Å, and found its force constants by perturbation theory, at 300 eV and Γ. They were interpolated to 4×4×4 wavevectors, with the long-ranged forces of the Born charges. A mode's diffusivity sums its couplings to the others by the heat flux, and we gave that sum's delta function a Gaussian's standard deviation of 0.35 meV, which is four spacings of the lower half of the modes. The modes have Bose–Einstein statistics, and the structure is frozen at every temperature. Anharmonicity, the long free paths of sound waves, any electrons' heat and a film's interfaces are left out.", "known_error": "It usually reads low, and it failed its check on changes. For about 35 chalcogenide glasses and films at room temperature, it gave a median of about 0.75 of the measured value, and 0.6 to 1.15 for eight in ten. Most bulk selenides read about 0.7, as did Ge₂Sb₂Te₅, the best-measured film, while one laboratory's films and two Te-rich glasses mostly read high. It followed the changes among bulk Ge–Ga–Se glasses, but among like tellurides it did worse than assuming none. Other temperatures are unchecked, and many such glasses soften or crystallise below 600 K.", "at_300_k_w_per_m_k": 0.149, "along_x_y_and_z_at_300_k_w_per_m_k": [0.129, 0.151, 0.166], "by_temperature_w_per_m_k": {"100 K": 0.137, "150 K": 0.144, "200 K": 0.147, "250 K": 0.148, "300 K": 0.149, "400 K": 0.15, "500 K": 0.15, "600 K": 0.151}}, "dielectric_response": {"method": "Perturbation theory in r²SCAN+rVV10 by our DFT code, on one shifted k-point, with the ions' part from the harmonic modes at Γ. One soft mode can dominate that part in a cell.", "known_error": "These weren't checked against measurements, and defect levels in a quenched cell's gap can inflate them. In 99 chalcogenide cells the electronic constant was a median 6% above that of a method in VASP, and the static one 9%. In this cell, the program warned that the k-points may be too few for this response.", "electronic_dielectric_constant": 12.1, "static_dielectric_constant": 25.2, "mean_born_charges_e": {"Ge": 2.36, "Se": -1.71, "Te": -0.72}}, "run_times": ["r²SCAN+rVV10 relaxation, perturbation theory with a field and Allen–Feldman sums in our DFT code (100 atoms): 1,048 s on 16 vCPUs (AMD EPYC)."]}